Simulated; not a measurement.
{"formula": "In2O3", "space_group": "Ia-3", "property": "a dopant's or impurity's charge states, levels and formation energy", "of": {"defect": "Ni on In's site", "site": ["In", "8a", 0, 0, 0]}, "series": ["Guests on In's site in In2O3 (Ia-3)", "Ni on In's site in different crystals"], "results": {"r²SCAN": {"method": {"name": "r²SCAN supercell at one k-point, searched from several starting structures in PBEsol, corrected for its size, and set against HSE06's band edges, with the energies of the states that are stable or nearly so from a larger supercell of 160 atoms", "program": "VASP 6.6.1 for the supercells and the alignment of the band edges, and our DFT code for the host's permittivities, gap in HSE06 and competing phases, with our own scripts for the search, the relaxations and the size correction", "known_error": "As it's run here, against 45 measured levels of 3d metals on a site (19 in Si or Ge), this method was 0.21 eV off on average, or 17% of the gap (101% at worst), and mostly too high, where guessing mid-gap is 24% off. Any that it didn't find in the gap (8) count as at its edge. That missed our pass mark, since it often mistook the change from one guest to another. As it's run here, 30 levels of 3d metals were 0.19 eV from measured ones on average, or 22% of their mean depth, and mostly too high. Any that it didn't find in the gap (1) count as at its edge. The tests of the method as it's run here weren't blind: the calculation, and our rules for which values count, were refined after results on those cases had been seen, though nothing was fitted to them. With earlier builds and no larger supercell, a blind test passed our mark on 28 levels of Ti to Cu, nearly all in tetrahedral semiconductors, whose depths were 0.18 eV from measured ones on average (21% of the mean depth), though both in gaps of over 3.5 eV were 0.8 eV too high. Formation energies were checked only for 8 interstitial 3d metals in Si, and were 0.43 eV (16%) from measured ones on average, and mostly too low.", "formation_energies": "They are VASP's, all lowered by 0.02 eV, which is our DFT code's difference from it on single points at a charge of +1, each with its own elements. That is because VASP's PAW files here are lighter."}, "values": {"host_band_gap_in_HSE06_eV": 2.6, "stable_charges": [1, 0, -1], "transition_levels": [{"charges": "+1/0", "above_valence_band_eV": 1.7, "below_conduction_band_eV": 0.91}, {"charges": "0/-1", "above_valence_band_eV": 2.06, "below_conduction_band_eV": 0.55}], "formation_energy_with_fermi_level_at_valence_band_top_eV": {"+1": -0.55, "0": 1.15, "-1": 3.21}, "formation_energy_with_fermi_level_in_mid_gap_eV": 0.76, "growth_for_these_energies": {"favours_the_defect": "most", "chemical_potentials_from_elements_at_0_K_eV": {"Ni": -1.31, "In": -2.98}, "in_equilibrium_with": ["O₂ gas at 1000 K and 1 bar", "solid NiO from the Materials Project"]}, "unpaired_electrons": {"+1": 0, "0": 1, "-1": 2}}, "bader_charges": {"method": "Bader's partition of r²SCAN's density in our DFT code, on VASP's structures and spins, in units of e. They are usually much smaller than formal charges.", "by_the_cell's_charge": {"+1": {"guest": 1.56, "atom_that_it_replaces": 1.96, "nearest_neighbours": [{"element": "O", "count": 6, "mean_charge": -1.14, "in_the_perfect_crystal": -1.3}]}, "0": {"guest": 1.47, "atom_that_it_replaces": 1.96, "nearest_neighbours": [{"element": "O", "count": 6, "mean_charge": -1.22, "in_the_perfect_crystal": -1.3}]}, "−1": {"guest": 1.31, "atom_that_it_replaces": 1.96, "nearest_neighbours": [{"element": "O", "count": 6, "mean_charge": -1.28, "in_the_perfect_crystal": -1.3}]}}}, "second_code": {"method": "Our DFT code repeated the stable states in r²SCAN as single points on VASP's structures and spins, with its own PAW files and its own energies of the elements. It then searched each for a lower electronic state, with the spin free and the atoms held. The structures, the band edges, any change in a larger supercell and any hydrogen-like estimate are taken from the first calculation, so those aren't checked.", "levels_above_valence_band": {"(+1/0)": {"VASP_eV": 1.7, "dft_eV": 1.72, "difference_as_percent_of_the_gap": 0.6}, "(0/−1)": {"VASP_eV": 2.06, "dft_eV": 2.06, "difference_as_percent_of_the_gap": -0.1}}, "formation_energy_from_the_elements_in_mid_gap": {"VASP_eV": 2.46, "dft_eV": 2.43, "difference_as_percent": -0.9}, "search_by_charge": {"+1": "It found no state more than 0.05 eV lower.", "0": "It found no state more than 0.05 eV lower.", "−1": "It found no state more than 0.05 eV lower."}}, "g0w0": {"method": "Our DFT code ran G₀W₀ from r²SCAN, without spin–orbit coupling, on the host's own cell, with a k-mesh of 2×2×2, and on the defect's closed shells, with the supercell's 80 sites and one k-point. A closed shell's quasiparticle gives the level with the atoms held, and our own code corrects that for the cell's size, taking its charge as a point. VASP's energy of the relaxation that follows is added where an electron leaves, and subtracted where one arrives. A level that takes several electrons at once is the mean of its steps. These levels weren't converged in the cell's size or checked against measurements, and a d or f level can depend strongly on the functional from which G₀W₀ starts.", "host's_gap_eV": 2.88, "levels": {"(+1/0)": {"r²SCAN's_level_as_percent_of_HSE06's_gap": 65, "G₀W₀'s_level_above_its_valence_band_eV": 1.76, "as_percent_of_its_gap": 61, "steps": [{"from_charge": 1, "to_charge": 0, "G₀W₀'s_level_with_the_atoms_held_eV": 2.63, "r²SCAN's_relaxation_energy_eV": 0.91, "change_in_a_larger_supercell_eV": 0.05}]}}}}, "HSE06": {"method": {"name": "HSE06 supercell at one k-point, with the atoms relaxed from where r²SCAN left them after a search in PBEsol, and also from where the other hybrid did, and corrected for its size, with r²SCAN's changes of energy in a larger supercell of 160 atoms", "program": "Our DFT code, after the semilocal runs in VASP 6.6.1, with our own scripts for the search, the relaxations and the size correction", "known_error": "As it's run here, against 45 measured levels of 3d metals on a site (19 in Si or Ge), this method was 0.18 eV off on average, or 16% of the gap (101% at worst), where guessing mid-gap is 24% off. Any that it didn't find in the gap (7) count as at its edge. That missed our pass mark, since it often mistook the change from one guest to another. As it's run here, 30 levels of 3d metals were 0.18 eV from measured ones on average, or 21% of their mean depth. Any that it didn't find in the gap (5) count as at its edge. The tests of the method as it's run here weren't blind: the calculation, and our rules for which values count, were refined after results on those cases had been seen, though nothing was fitted to them."}, "values": {"host_band_gap_eV": 2.61, "stable_charges": [1, 0, -1], "transition_levels": [{"charges": "+1/0", "above_valence_band_eV": 1.05, "below_conduction_band_eV": 1.55}, {"charges": "0/-1", "above_valence_band_eV": 1.44, "below_conduction_band_eV": 1.17}], "capture_of_a_carrier": {"charge_before": -1, "captures": "hole", "zero_phonon_line_eV": 1.44, "relaxation_energy_eV": 0.88, "mean_phonon_energy_meV": null, "huang_rhys_factor": null, "classical_barrier_to_nonradiative_capture_eV": 0.09, "emission_peak_if_radiative_eV": null, "emission_width_at_300_K_eV": null}}}, "DD-RSH-CAM": {"method": {"name": "DD-RSH-CAM supercell at one k-point, with the atoms relaxed from where r²SCAN left them after a search in PBEsol, and also from where the other hybrid did, and corrected for its size, with r²SCAN's changes of energy in a larger supercell of 160 atoms", "program": "Our DFT code, after the semilocal runs in VASP 6.6.1, with our own scripts for the search, the relaxations and the size correction", "known_error": "As it's run here, against 42 measured levels of 3d metals on a site (19 in Si or Ge), this method was 0.23 eV off on average, or 19% of the gap (89% at worst), where guessing mid-gap is 24% off. Any that it didn't find in the gap (7) count as at its edge. That missed our pass mark, since it often mistook the change from one guest to another. It gave no value for 3 more. As it's run here, 27 levels of 3d metals were 0.44 eV from measured ones on average, or 51% of their mean depth. We count that as a miss. Any that it didn't find in the gap (7) count as at its edge. It gave no value for 3 more, which may be the harder ones. The tests of the method as it's run here weren't blind: the calculation, and our rules for which values count, were refined after results on those cases had been seen, though nothing was fitted to them."}, "values": {"host_band_gap_eV": 3.68, "stable_charges": [1, 0, -1], "transition_levels": [{"charges": "+1/0", "above_valence_band_eV": 0.58, "below_conduction_band_eV": 3.1}, {"charges": "0/-1", "above_valence_band_eV": 1.85, "below_conduction_band_eV": 1.83}], "capture_of_a_carrier": {"charge_before": -1, "captures": "hole", "zero_phonon_line_eV": 1.85, "relaxation_energy_eV": 0.99, "mean_phonon_energy_meV": 61, "huang_rhys_factor": 16.3, "classical_barrier_to_nonradiative_capture_eV": 0.18, "emission_peak_if_radiative_eV": 0.85, "emission_width_at_300_K_eV": 0.64}}}}, "formation_energy_from_the_elements_in_mid_gap": {"about": "The guest comes from its element at 0 K, and any atom that it replaces returns to its own, so no compound limits their chemical potentials. The Fermi level is in the middle of HSE06's gap, and each method has its own lowest charge there. The elements have r²SCAN's structures and magnetic orders in each method, but for weak moments and moves worth under 0.05 eV, and any change that r²SCAN found in a larger supercell is added in each. Unless it's noted otherwise, the r²SCAN and rev-vdW-DF2 values are VASP's, shifted by our DFT code's difference from it on single points in r²SCAN. The HSE06 value comes from the same code and supercells as its levels, with no dispersion forces. The rev-vdW-DF2 value comes from single points in VASP on r²SCAN's structures and spins, at each charge within 0.5 eV of the lowest in r²SCAN. HSE06's and rev-vdW-DF2's formation energies haven't been checked against measurements. The charge in mid-gap is +1 in r²SCAN, 0 in HSE06, +1 in rev-vdW-DF2. HSE06's value rests on elemental Ni, and a hybrid is poorly suited to a magnetic metal.", "r²SCAN": {"program": "VASP, shifted towards our DFT code", "charge": 1, "energy_eV": 2.43}, "HSE06": {"program": "our DFT code", "charge": 0, "energy_eV": 2.42, "by_charge_with_fermi_level_at_valence_band_top_eV": {"+1": 1.37, "0": 2.42, "−1": 3.86}}, "rev-vdW-DF2": {"program": "VASP, shifted towards our DFT code", "charge": 1, "energy_eV": 1.98}, "agreement": {"on_the_sign": "they agree", "spread_eV": 0.45, "spread_as_percent_of_the_mean_size": 20}}, "explaining_quantities": {"about": "These are for the first supercell, and the charges that came out stable, except those whose energy is only an estimate. Each functional relaxes from the last one's structure, and stops once it's predicted to gain under 8 meV more (16 in r²SCAN, after its first step), so distances may be a few hundredths of an Å off its own minimum, or still the last one's. One k-point can split bonds that should be equal, by as much as 6% for a soft centre in a narrow gap, and so a splitting of that size doesn't show a real distortion. A guest's move off its site may be false too. Orbitals are Kohn–Sham ones at the supercell's one k-point, which misses the band edges, and count from that functional's own valence-band top with no correction for the cell's charge, so they aren't transition levels. The nearest atoms needn't all be bonded.", "host_band_edges_on_r²SCAN's_structure_with_the_mean_potentials_aligned": {"r²SCAN": {"valence_band_top_eV": 0.0, "conduction_band_bottom_eV": 1.66}, "HSE06": {"valence_band_top_eV": -0.75, "conduction_band_bottom_eV": 1.85}}, "host_static_permittivity_in_r²SCAN_principal_values": [10.5, 10.5, 10.5], "r²SCAN": {"moments_and_shares": "within VASP's atomic spheres", "nearest_atoms_of_the_replaced_atom_Å": {"O": [2.18, 2.18, 2.18, 2.18, 2.18, 2.18]}, "by_charge": {"+1": {"nearest_atoms_Å": {"O": [1.94, 1.94, 1.94, 1.94, 1.94, 1.94]}, "guest_off_its_site_Å": 0.0, "largest_move_of_a_host_atom_Å": 0.27, "the_cell's_moment_μB": 0, "highest_filled_orbital": {"eV": -0.07, "percent_on_the_guest": 1}, "lowest_empty_orbital": {"eV": 1.58, "percent_on_the_guest": 54}}, "0": {"nearest_atoms_Å": {"O": [1.96, 1.96, 1.96, 1.96, 2.12, 2.13]}, "guest_off_its_site_Å": 0.0, "largest_move_of_a_host_atom_Å": 0.24, "the_cell's_moment_μB": 1, "moment_on_the_guest_μB": 0.92, "highest_filled_orbital": {"eV": 0.82, "percent_on_the_guest": 42}, "lowest_empty_orbital": {"eV": 1.54, "percent_on_the_guest": 52}}, "-1": {"nearest_atoms_Å": {"O": [2.11, 2.11, 2.11, 2.11, 2.11, 2.11]}, "guest_off_its_site_Å": 0.0, "largest_move_of_a_host_atom_Å": 0.08, "the_cell's_moment_μB": 2, "moment_on_the_guest_μB": 1.67, "highest_filled_orbital": {"eV": 1.08, "percent_on_the_guest": 88}, "lowest_empty_orbital": {"eV": 2.67, "percent_on_the_guest": 1}}}}, "HSE06": {"moments_and_shares": "Hirshfeld's and Voronoi's, in our DFT code", "nearest_atoms_of_the_replaced_atom_Å": {"O": [2.18, 2.18, 2.18, 2.18, 2.18, 2.18]}, "by_charge": {"+1": {"nearest_atoms_Å": {"O": [1.93, 1.93, 1.93, 1.93, 1.93, 1.93]}, "guest_off_its_site_Å": 0.0, "largest_move_of_a_host_atom_Å": 0.27, "the_cell's_moment_μB": 0, "highest_filled_orbital": {"eV": -0.07, "percent_on_the_guest": 0}, "lowest_empty_orbital": {"eV": 2.75, "percent_on_the_guest": 49}}, "0": {"nearest_atoms_Å": {"O": [1.97, 1.97, 1.96, 1.97, 2.15, 2.15]}, "guest_off_its_site_Å": 0.0, "largest_move_of_a_host_atom_Å": 0.23, "the_cell's_moment_μB": 1, "moment_on_the_guest_μB": 0.99, "highest_filled_orbital": {"eV": 0.36, "percent_on_the_guest": 17}, "lowest_empty_orbital": {"eV": 2.57, "percent_on_the_guest": 46}}, "-1": {"nearest_atoms_Å": {"O": [2.13, 2.14, 2.14, 2.14, 2.14, 2.14]}, "guest_off_its_site_Å": 0.0, "largest_move_of_a_host_atom_Å": 0.07, "the_cell's_moment_μB": 2, "moment_on_the_guest_μB": 1.74, "highest_filled_orbital": {"eV": 0.54, "percent_on_the_guest": 22}, "lowest_empty_orbital": {"eV": 3.62, "percent_on_the_guest": 1}}}}, "DD-RSH-CAM": {"moments_and_shares": "Hirshfeld's and Voronoi's, in our DFT code", "nearest_atoms_of_the_replaced_atom_Å": {"O": [2.18, 2.18, 2.18, 2.18, 2.18, 2.18]}, "by_charge": {"0": {"nearest_atoms_Å": {"O": [2.03, 2.03, 2.03, 2.03, 2.05, 2.05]}, "guest_off_its_site_Å": 0.0, "largest_move_of_a_host_atom_Å": 0.16, "the_cell's_moment_μB": 3, "moment_on_the_guest_μB": 2.45, "highest_filled_orbital": {"eV": 0.03, "percent_on_the_guest": 0}, "lowest_empty_orbital": {"eV": 4.64, "percent_on_the_guest": 1}}, "-1": {"nearest_atoms_Å": {"O": [2.17, 2.17, 2.17, 2.17, 2.17, 2.17]}, "guest_off_its_site_Å": 0.0, "largest_move_of_a_host_atom_Å": 0.06, "the_cell's_moment_μB": 2, "moment_on_the_guest_μB": 1.84, "highest_filled_orbital": {"eV": 0.17, "percent_on_the_guest": 6}, "lowest_empty_orbital": {"eV": 4.74, "percent_on_the_guest": 1}}}}}, "structure": {"host": {"relaxed_in": "r²SCAN", "relaxed_by": "our DFT code", "cell": {"a": 10.157}, "sites": [["In", "8a", 0, 0, 0], ["In", "24d", 0.2839, 0, 0.25], ["O", "48e", 0.0954, 0.1401, 0.6322]], "starting_structure": "a measured one from the Crystallography Open Database"}, "defect_in_r²SCAN": {"supercell_vectors_Å": [[0.0, 0.0, -10.157], [0.0, 10.157, 0.0], [10.157, 0.0, 0.0]], "the_16_nearest_atoms_from_the_guest_by_charge_Å": {"+1": [["O", -1.24, 0.79, -1.25], ["O", -1.25, -1.24, 0.79], ["O", 0.79, -1.25, -1.25], ["O", -0.79, 1.26, 1.25], ["O", 1.25, -0.79, 1.26], ["O", 1.26, 1.25, -0.79], ["In", 2.15, 0.04, -2.5], ["In", 2.5, -2.15, -0.03], ["In", 0.04, -2.49, 2.15], ["In", -2.15, -0.03, 2.5], ["In", -2.5, 2.15, 0.04], ["In", -0.03, 2.5, -2.15], ["In", -2.87, -0.03, -2.52], ["In", -2.52, -2.87, -0.03], ["In", -0.03, -2.52, -2.87], ["In", 2.87, 0.04, 2.52]], "0": [["O", 1.26, -0.82, 1.26], ["O", 1.28, 1.24, -0.82], ["O", -1.26, 0.81, -1.27], ["O", -1.28, -1.24, 0.82], ["O", -0.9, 1.38, 1.33], ["O", 0.91, -1.39, -1.34], ["In", 0.04, -2.48, 2.14], ["In", -0.04, 2.48, -2.14], ["In", -2.15, 0.0, 2.5], ["In", -2.49, 2.15, 0.05], ["In", 2.15, -0.01, -2.5], ["In", 2.49, -2.16, -0.06], ["In", 2.5, 2.85, 0.02], ["In", 2.85, 0.02, 2.51], ["In", -2.5, -2.85, -0.03], ["In", -2.85, -0.02, -2.51]], "-1": [["O", -1.32, 0.91, -1.37], ["O", -1.37, -1.32, 0.91], ["O", 1.38, 1.32, -0.91], ["O", -0.91, 1.38, 1.32], ["O", 1.32, -0.91, 1.38], ["O", 0.91, -1.38, -1.32], ["In", 2.15, 0.02, -2.49], ["In", -2.15, -0.02, 2.49], ["In", -2.49, 2.15, 0.02], ["In", 0.02, -2.49, 2.15], ["In", -0.02, 2.49, -2.15], ["In", 2.49, -2.15, -0.02], ["In", 2.86, 0.0, 2.51], ["In", -2.85, 0.0, -2.51], ["In", 2.51, 2.86, 0.0], ["In", -2.51, -2.86, 0.0]]}}}, "notes": {"on all the methods": ["Charges from +1 to −3 were calculated, in a supercell of 80 atoms whose images lie 10.2 Å apart. There, at one mean-value k-point, away from Γ, VASP relaxed 98 defect structures with PBEsol, and then, with r²SCAN, the best at each charge that the defect held. A relaxation stops, often at its first step in the second functional, once it is predicted to gain under 4 meV more in the first or 8 meV in the second (16 after its first step), and that gain is counted. One that runs out of steps may have up to 50 meV left. The size correction (after Kumagai and Oba) uses a static permittivity of 10.5. Of the structures in PBEsol, 12 began from random distortions on the reported site, at charges of +1, 0 and −1. Where PBEsol left other forms near the best there, the lowest few were relaxed in r²SCAN too. Last, at +1, eight in PBEsol began with two of the host's O atoms joined. That stage found no clearly lower state that is counted. Each of two sites of In had its own search through the charges. The numbers here are for the site In1, on which the defect costs least in r²SCAN, to within 0.05 eV, at a charge of 0.", "The levels on the other site are only for information, and are from r²SCAN's energies in the first supercell, counted from HSE06's valence-band top. On In2 it costs 0.46 eV more in mid-gap, and has (+3/+1) at 0.40 eV; (+1/0) at 1.33 eV; (0/−1) at 2.10 eV.", "Only the nearest neighbours are listed, so longer bonds may be left out.", "An element's sites are numbered in the order in which the structure lists them.", "Every value leaves out spin–orbit coupling, which in r²SCAN hardly changes the host's gap.", "The host was relaxed with its symmetry kept. On a coarser k-mesh that both codes took, VASP's gap with the supercell's PAW files differs from our DFT code's in HSE06 by +0.003 eV (+0.1%), and in DD-RSH-CAM by −0.003 eV (−0.1%).", "DD-RSH-CAM's share of exact exchange comes from the electronic permittivity in r²SCAN, and wasn't made self-consistent. Fitted to the screening in the random-phase approximation on r²SCAN's bands, its inverse range is 1.40 Å⁻¹.", "The search can still miss a lower structure. In 91 settled defects of a random sample, twelve further random starting structures at each charge that they held lowered the least energy at some Fermi level by over 0.1 eV in 11, in r²SCAN's first supercell. The median of those falls was 0.4 eV (17% of the gap), and the largest 1.9 eV. Counting unstable charges too, 27 of 424 states fell by over 0.1 eV. This record's values include no such further random structures.", "To scale any error here, 0.1 eV is 3.8% of this crystal's gap in HSE06. The tests and other runs of ours that the methods' notes cite mostly used earlier builds of the programs."], "on r²SCAN": ["Aligned by the mean electrostatic potential, HSE06's valence-band top lies 0.75 eV below r²SCAN's, and its conduction-band bottom 0.19 eV above r²SCAN's, whose gap is 1.66 eV with the supercell's settings. Unless it is said below, a deep level stays put while those edges move, so its depth changes by that edge's shift.", "With r²SCAN, VASP also relaxed the states that are stable or nearly so in a larger supercell, of 160 atoms whose images lie 14.4 Å apart, and corrected them likewise. That changed their energies by −0.06 eV at +1, −0.01 eV at 0 and +0.01 eV at −1. The results include those changes, while the structures and the relaxation that follows a capture are the first cell's. Any other charge takes the change of the nearest one that was repeated.", "At a charge of −1, with two unpaired electrons and 85% of the atoms' spin on one Ni, it has 6 O at 2.11 Å, where In had 6 O at 2.18 Å. At a charge of 0, with one unpaired electron and 75% of the atoms' spin on one Ni, it has 6 O at 1.96 to 2.13 Å, where In had 6 O at 2.18 Å. At a charge of +1, it has 6 O at 1.94 Å, where In had 6 O at 2.18 Å.", "At a charge of 0 the defect can capture a hole from the valence-band top, which frees 1.70 eV. The atoms then move, by 1.8 amu^½ Å in mass-weighted distance, and give 0.72 eV to phonons, so the emission peaks at 0.98 eV. Of that relaxation, 0.24 eV is the correction for the cell's size, mostly for the ions' polarisation beyond it. The motion and its forces are only those within the cell. By the forces that set off that motion, the phonons' mean energy is 50 meV, and so the Huang–Rhys factor is 14. That makes the band 0.45 eV wide at half its height in the cold, and 0.52 eV at 300 K. The two states' parabolas cross 0.34 eV up, which is the classical barrier to capture without light. Any error in HSE06's gap passes into these energies. Stiff modes rule the phonons' mean energy, so the Huang–Rhys factor is a lower bound. This isn't the light of a transition within Ni's own d or f shells, which wasn't calculated. The hole is taken from its band's edge, though by this method it first traps itself in this crystal, by 0.34 eV, which would lower the zero-phonon line by as much. In our tests of an earlier version of this method in GaN, emission peaks were 0.15 to 0.9 eV too low, or 4 to 26% of its gap.", "Where Ni has a partly filled d or f shell, its levels are less sure, since r²SCAN misplaces such a shell.", "O₂ is taken as no richer than at 1000 K and 1 bar, and all else is at 0 K. With the Fermi level less than 0.55 eV above the valence-band top its energy is below zero, so it would form until it had pushed the Fermi level back.", "HSE06 often makes so wide a gap too narrow, by a few tenths of an eV or, in the widest, by over 2 eV, so levels may lie further from one edge or both than is given, and one just inside the true gap may be missed. The edges' error also passes into the formation energies of charged states, and of those with a shallow or localised carrier.", "The chemical potentials rest on energies at 0 K in r²SCAN, by our DFT code, of the elements, the host and any competing phases, each relaxed within its symmetry and searched for lower magnetic states in small cells. Those phases were picked from lists of known and predicted crystals by earlier calculations and learned potentials' estimates, so one may have been missed. Unmeasured cells that seem to be only the host with a little of the guest weren't counted."], "on HSE06": ["Our DFT code then relaxed the perfect cell and six of the defect's structures in HSE06, on the same lattice. The perfect cell's atoms hardly moved. The valence-band top and the gap of 2.61 eV are HSE06's by our DFT code for the crystal's own cell, whose atoms were relaxed likewise, but on a k-mesh and with its symmetry kept. That hardly changed the gap.", "At each structure's end our DFT code searched for a lower electronic state, with the net spin free. The atoms were held in that search, so it can miss a state that is lower only once they have moved. For the states that count it found none more than 0.03 eV lower.", "At a charge of +1 the defect was also relaxed from the structure and spin that it has in DD-RSH-CAM, which gave no clearly lower state that it holds tightly. At a charge of 0 the defect was also relaxed from the structure and spin that it has in DD-RSH-CAM, which gave no clearly lower state that it holds tightly.", "With r²SCAN, VASP also relaxed the states that are stable or nearly so in a larger supercell, of 160 atoms whose images lie 14.4 Å apart, and corrected them likewise. That changed their energies by −0.06 eV at +1, −0.01 eV at 0 and +0.01 eV at −1. HSE06 wasn't run in that cell, and its energies at those charges are given the same changes. Any other charge takes the change of the nearest one that was repeated.", "As the Fermi level rises through the gap, the defect's charge goes from +1 to 0, then −1. (+1/0) lies 1.05 eV above the valence-band top and 1.55 eV below the conduction-band bottom. (0/−1) lies 1.44 eV above the valence-band top and 1.17 eV below the conduction-band bottom.", "Counting from the valence-band top, the study from r²SCAN's energies, in the same gap, has (+1/0) at 1.70 eV; (0/−1) at 2.06 eV.", "At a charge of −1, with two unpaired electrons and 87% of the atoms' spin on one Ni, it has 6 O at 2.14 Å, where In had 6 O at 2.18 Å. At a charge of 0, with one unpaired electron and 75% of the atoms' spin on one Ni, it has 6 O at 1.96 to 2.15 Å, where In had 6 O at 2.18 Å. At a charge of +1, it has 6 O at 1.93 Å, where In had 6 O at 2.18 Å.", "The defect's own relaxation in HSE06 gained 0.01 eV at +1, 0.02 eV at 0 and 0.05 eV at −1.", "At a charge of −1 the defect can capture a hole from the valence-band top, which frees 1.44 eV. The atoms then move, by 2.0 amu^½ Å in mass-weighted distance, and give 0.88 eV to phonons, so the emission peaks at 0.56 eV. Of that relaxation, 0.25 eV is the correction for the cell's size, mostly for the ions' polarisation beyond it. The motion and its forces are only those within the cell. The two states' parabolas cross 0.09 eV up, which is the classical barrier to capture without light. Any error in HSE06's gap passes into these energies. With the atoms held, the captured hole's level lies near its band as the supercell's own run has that, which needn't be at the edge from which these energies count. So it may be mixed with that band's states, which would weaken the forces, and the phonons' energy, the Huang–Rhys factor and any emission's width aren't settled. This isn't the light of a transition within Ni's own d or f shells, which wasn't calculated. By these energies so much of what the capture frees goes to phonons that it would hardly give light, so its peak is only for information. This hybrid's light, as it's calculated here, wasn't checked against measurement.", "Where Ni has a partly filled d or f shell, its levels are less sure, since its starting structures and spins come from semilocal functionals, and a hybrid too can misplace such a shell.", "HSE06 often makes so wide a gap too narrow, by a few tenths of an eV or, in the widest, by over 2 eV, so levels may lie further from one edge or both than is given, and one just inside the true gap may be missed."], "on DD-RSH-CAM": ["Our DFT code then relaxed the perfect cell and six of the defect's structures in DD-RSH-CAM, on the same lattice. The perfect cell's atoms moved by up to 0.01 Å, which gained 0.03 eV, and the defect's structures were given the same moves beforehand. The valence-band top and the gap of 3.68 eV are DD-RSH-CAM's by our DFT code for the crystal's own cell, whose atoms were relaxed likewise, but on a k-mesh and with its symmetry kept. That hardly changed the gap. DD-RSH-CAM's share of exact exchange falls from 100% at short range to 23% at long range, which is the inverse of the crystal's electronic permittivity, and is half way between at 0.3 Å.", "At each structure's end our DFT code searched for a lower electronic state, with the net spin free. The atoms were held in that search, so it can miss a state that is lower only once they have moved. At a charge of +1 the state that counts is that search's, with opposed moments and no net spin, and lies 0.74 eV below the state with no net spin from which the search began, which is part of its gain on relaxing. At a charge of 0 the state that counts is that search's, with three unpaired electrons, and lies 0.54 eV below the state with one unpaired electron from which the search began, which is part of its gain on relaxing.", "At a charge of +1 the defect was also relaxed from the structure and spin that it has in HSE06, which gave no clearly lower state that it holds tightly. At a charge of 0 the defect was also relaxed from the structure and spin that it has in HSE06, which gave no clearly lower state that it holds tightly.", "With r²SCAN, VASP also relaxed the states that are stable or nearly so in a larger supercell, of 160 atoms whose images lie 14.4 Å apart, and corrected them likewise. That changed their energies by −0.06 eV at +1, −0.01 eV at 0 and +0.01 eV at −1. DD-RSH-CAM wasn't run in that cell, and its energies at those charges are given the same changes. Any other charge takes the change of the nearest one that was repeated.", "As the Fermi level rises through the gap, the defect's charge goes from +1 to 0, then −1. (+1/0) lies 0.58 eV above the valence-band top and 3.10 eV below the conduction-band bottom. (0/−1) lies 1.85 eV above the valence-band top and 1.83 eV below the conduction-band bottom.", "Counting from the valence-band top, the study from r²SCAN's energies, in HSE06's gap of 2.6 eV, has (+1/0) at 1.70 eV; (0/−1) at 2.06 eV. That puts (+1/0) 0.91 eV and (0/−1) 0.55 eV below HSE06's conduction-band bottom.", "At a charge of −1, with two unpaired electrons and 92% of the atoms' spin on one Ni, it has 6 O at 2.17 Å, where In had 6 O at 2.18 Å.", "The defect's own relaxation in DD-RSH-CAM gained 0.78 eV at +1, 0.67 eV at 0 and 0.11 eV at −1.", "At a charge of −1 the defect can capture a hole from the valence-band top, which frees 1.85 eV. The atoms then move, by 1.6 amu^½ Å in mass-weighted distance, and give 0.99 eV to phonons, so the emission peaks at 0.85 eV. Of that relaxation, 0.28 eV is the correction for the cell's size, mostly for the ions' polarisation beyond it. The motion and its forces are only those within the cell. By the forces that set off that motion, the phonons' mean energy is 61 meV, and so the Huang–Rhys factor is 16. That makes the band 0.58 eV wide at half its height in the cold, and 0.64 eV at 300 K. The two states' parabolas cross 0.18 eV up, which is the classical barrier to capture without light. Any error in DD-RSH-CAM's gap passes into these energies. Stiff modes rule the phonons' mean energy, so the Huang–Rhys factor is a lower bound. This isn't the light of a transition within Ni's own d or f shells, which wasn't calculated. This hybrid's light, as it's calculated here, wasn't checked against measurement.", "Where Ni has a partly filled d or f shell, its levels are less sure, since its starting structures and spins come from semilocal functionals, and a hybrid too can misplace such a shell.", "In our tests on oxides of Zn, Cd or main-group metals, DD-RSH-CAM's gap was usually wider than the measured one, in nine of them by 0.7 eV on average. So this gap may be too wide, and levels may lie nearer one edge or both than is given."]}, "run_times": ["HSE06 single point, with a search for lower states, in our DFT code, 2 runs (80 atoms): 14 to 66 s each on one H100.", "HSE06 relaxation, with a search for lower states, in our DFT code, 3 runs (80 atoms): 13 to 64 s each on one H200.", "HSE06 band edges of the host in our DFT code (40 atoms): 54 s on 16 vCPUs (AMD EPYC).", "HSE06 relaxation of the host's own cell in our DFT code (40 atoms): 105 s on 8 vCPUs (AMD EPYC).", "HSE06 band edges of the host in our DFT code (40 atoms): 225 s on 8 vCPUs (Intel Xeon).", "HSE06 relaxation, with a search for lower states, in our DFT code, 4 runs (80 atoms): 24 to 54 s each on one H100.", "DD-RSH-CAM single point, with a search for lower states, in our DFT code (80 atoms): 454 s on 8 vCPUs (AMD EPYC).", "DD-RSH-CAM relaxation, with a search for lower states, in our DFT code (80 atoms): 398 s on 8 vCPUs (AMD EPYC).", "DD-RSH-CAM band edges of the host in our DFT code (40 atoms): 102 s on 16 vCPUs (AMD EPYC).", "DD-RSH-CAM relaxation of the host's own cell in our DFT code (40 atoms): 226 s on 8 vCPUs (Intel Xeon).", "DD-RSH-CAM band edges of the host in our DFT code (40 atoms): 318 s on 8 vCPUs (AMD EPYC).", "DD-RSH-CAM relaxation, with a search for lower states, in our DFT code, 5 runs (80 atoms): 52 to 126 s each on one H100.", "DD-RSH-CAM relaxation, with a search for lower states, in our DFT code (80 atoms): 130 s on one H200.", "DD-RSH-CAM single point, with a search for lower states, in our DFT code (80 atoms): 46 s on one H100.", "HSE06 single point of a reference in our DFT code, 2 runs (1 atoms): 26 to 104 s each on 8 vCPUs (AMD EPYC).", "r²SCAN single point, with a search for lower states, in our DFT code, 4 runs (80 atoms): 42 to 143 s each on 8 vCPUs (AMD EPYC).", "r²SCAN single point of a reference in our DFT code, 2 runs (1 atoms): 4 to 5 s each on 8 vCPUs (AMD EPYC).", "G₀W₀ of the host in our DFT code (40 atoms): 22 s on 16 vCPUs (AMD EPYC).", "G₀W₀ of a doped supercell in our DFT code (80 atoms): 86 s on 16 vCPUs (AMD EPYC)."]}